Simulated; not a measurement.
{"series": "O in place of the X (X is the site's own atom), at the dangling bond that H168 leaves in a stack of Al₂O₃ on Al₀.₂₅Ga₀.₇₅N(0001), and in stacks of the same bonding, by the channel's share of Al", "what_changes": "the channel's share of Al", "about": "These values are gathered from the members' own records, and the series may have further members that aren't given here. A pair of members is compared in the methods that have both. The methods disagree on it if two put it in opposite orders, each by more than any stated margin, and it's otherwise too close to tell if one is within that margin. Signs are counted likewise. A percentage is null where the mean size is within the margin. Agreement between methods doesn't show that they're right.", "quantities": [{"quantity": "the energy that passivation takes up, in eV, with atoms exchanged with their elements and the Fermi level at mid-gap in the material that each member names", "methods_and_checks": [{"for": ["0%: a dangling bond on N, backed by three Ga, with GaN"], "about": "Plane-wave PAW DFT, with waves that fade out about a cutoff of 510 eV and end at 561, the one k-point (¼, ¼, ¼) and 0.01 eV of Gaussian smearing. The meta-GGA r²SCAN and the screened hybrid HSE06 each relaxed all the atoms, at a fixed lattice. The learned potential PET-MAD proposed the forms. Each defect is in its lowest held charge, and a group such as OH is whole unless a note says otherwise. A layer's band edges are calculated apart, in the same functional on a k-mesh, and lined up by the potential at its inner atoms. They are the bulk material's, and lack a thin layer's confinement, though a monolayer's are those of the lone sheet. A crystal's have r²SCAN's shift from spin–orbit coupling, which nothing else has, and a glass's lie in the tails of its bands. Against 10 measured activation energies of H₂'s reaction with dangling bonds and of the H's loss, with zero-point terms, HSE06 was 0.35 eV off on average (16% of their size). That missed our marks, but beat predicting no change between like cases. The others' mean misses were: HISS 0.36 eV (17%), r²SCAN 0.39 eV (18%). At the Si and Ge of a channel, its barriers counted from H₂ in the gas were on average 0.33 eV too low (21%), and its energies to free an H atom 0.48 eV too high (18%). Some of the measured barriers count from H₂ dissolved in the oxide, which could move that first error by 0.1 eV (6%) either way. Those are all in Si, SiGe, SiC or SiO₂, and no other material's, passivant's or step's energy was checked. r²SCAN's anharmonic X–H stretches were on average 2.6% from 12 measured ones, some of them on free surfaces. That failed our check, as it did no better between like cases than predicting no change. Against 10 measured levels of dangling bonds at Si and SiC under SiO₂, HSE06 was 0.58 eV off on average (28% of the gap). That failed our check, as it did no better between like cases than predicting no change. On Si its +1/0 levels were on average 0.31 eV too low (28%), and its 0/−1 levels 0.13 eV too high (12%). On SiC those of a C adatom over a second-layer C, which may not be the measured centre, were 2.01 eV too high (62%). On the hollow site, which was tried afterwards, its +1/0 level was 0.43 eV too low (13%), and its 0/−1 level 0.92 eV too high (28%). Against 46 measured levels of main-group defects in bulk crystals, placed in the middle of such stacks' channels, HSE06 gave a value for 43, and was 0.13 eV off on average (7% of the gap). That missed our marks, but beat predicting no change between like cases. Against 24 measured levels of transition metals placed likewise, HSE06 was 0.18 eV off on average (13% of the gap). That passed our check. Against 9 measured levels in insulators, which are less surely assigned, HSE06 gave a value for 7, and was 0.54 eV off on average (8% of the insulator's calculated gap), mostly too low. That missed our marks, but beat predicting no change between like cases. Against 36 measured valence offsets at insulators, HSE06 was 0.73 eV off on average (36% of their size), mostly too low. That missed our marks, but beat predicting no change between like cases. HSE06's isotropic hyperfine couplings were a median of 22% from 9 measured ones. That missed our marks, but beat predicting no change between like cases. For Al₂O₃ on GaN(0001), the HSE06 barrier for holes from GaN into amorphous Al₂O₃, at its (0001) face, is 0.65 eV (60%) under the median of 5 laboratories' measurements, which span 1.4 eV. For Al₂O₃ on GaN(0001), the HSE06 barrier for holes from GaN into amorphous Al₂O₃, at its (000-1) face, is 0.56 eV (28%) under one laboratory's measurement. For Al₂O₃ on GaN(0001), the HSE06 barrier for electrons from GaN into amorphous Al₂O₃, at its (0001) face, is 0.40 eV (18%) under one laboratory's measurement. On Al₂O₃ on GaN(0001): The disorder of so small a cell leaves a built-in field of about 0.9 V/nm in the film, in HSE06, which shifts its levels with depth. The Al₂O₃ has partly ordered, following the crystal, with its O in five planes, so it is no true glass, though its band edges are taken as the glass's."}, {"for": ["25%: a dangling bond on N, backed by three Al, with Al₀.₂₅Ga₀.₇₅N"], "about": "Plane-wave PAW DFT, with waves that fade out about a cutoff of 510 eV and end at 561, the one k-point (¼, ¼, ¼) and 0.01 eV of Gaussian smearing. The meta-GGA r²SCAN and the screened hybrid HSE06 each relaxed all the atoms, at a fixed lattice. The learned potential PET-MAD proposed the forms. Each defect is in its lowest held charge, and a group such as OH is whole unless a note says otherwise. A layer's band edges are calculated apart, in the same functional on a k-mesh, and lined up by the potential at its inner atoms. They are the bulk material's, and lack a thin layer's confinement, though a monolayer's are those of the lone sheet. A crystal's have r²SCAN's shift from spin–orbit coupling, which nothing else has, and a glass's lie in the tails of its bands. Against 10 measured activation energies of H₂'s reaction with dangling bonds and of the H's loss, with zero-point terms, HSE06 was 0.35 eV off on average (16% of their size). That missed our marks, but beat predicting no change between like cases. The others' mean misses were: HISS 0.36 eV (17%), r²SCAN 0.39 eV (18%). At the Si and Ge of a channel, its barriers counted from H₂ in the gas were on average 0.33 eV too low (21%), and its energies to free an H atom 0.48 eV too high (18%). Some of the measured barriers count from H₂ dissolved in the oxide, which could move that first error by 0.1 eV (6%) either way. Those are all in Si, SiGe, SiC or SiO₂, and no other material's, passivant's or step's energy was checked. r²SCAN's anharmonic X–H stretches were on average 2.6% from 12 measured ones, some of them on free surfaces. That failed our check, as it did no better between like cases than predicting no change. Against 10 measured levels of dangling bonds at Si and SiC under SiO₂, HSE06 was 0.58 eV off on average (28% of the gap). That failed our check, as it did no better between like cases than predicting no change. On Si its +1/0 levels were on average 0.31 eV too low (28%), and its 0/−1 levels 0.13 eV too high (12%). On SiC those of a C adatom over a second-layer C, which may not be the measured centre, were 2.01 eV too high (62%). On the hollow site, which was tried afterwards, its +1/0 level was 0.43 eV too low (13%), and its 0/−1 level 0.92 eV too high (28%). Against 46 measured levels of main-group defects in bulk crystals, placed in the middle of such stacks' channels, HSE06 gave a value for 43, and was 0.13 eV off on average (7% of the gap). That missed our marks, but beat predicting no change between like cases. Against 24 measured levels of transition metals placed likewise, HSE06 was 0.18 eV off on average (13% of the gap). That passed our check. Against 9 measured levels in insulators, which are less surely assigned, HSE06 gave a value for 7, and was 0.54 eV off on average (8% of the insulator's calculated gap), mostly too low. That missed our marks, but beat predicting no change between like cases. Against 36 measured valence offsets at insulators, HSE06 was 0.73 eV off on average (36% of their size), mostly too low. That missed our marks, but beat predicting no change between like cases. HSE06's isotropic hyperfine couplings were a median of 22% from 9 measured ones. That missed our marks, but beat predicting no change between like cases. For Al₂O₃ on Al₀.₂₅Ga₀.₇₅N(0001), the HSE06 barrier for holes from Al₀.₂₅Ga₀.₇₅N into amorphous Al₂O₃, at its (0001) face, is 0.77 eV (77%) under the median of 2 laboratories' measurements. For Al₂O₃ on Al₀.₂₅Ga₀.₇₅N(0001), the HSE06 barrier for electrons from Al₀.₂₅Ga₀.₇₅N into amorphous Al₂O₃, at its (0001) face, is 0.64 eV (30%) under one laboratory's measurement. On Al₂O₃ on Al₀.₂₅Ga₀.₇₅N(0001): The disorder of so small a cell leaves a built-in field of about 0.6 V/nm in the film, in HSE06, which shifts its levels with depth. The Al₂O₃ has partly ordered, following the crystal, with its O in five planes, so it is no true glass, though its band edges are taken as the glass's."}], "members": [{"member": "0%: a dangling bond on N, backed by three Ga, with GaN", "note": "At mid-gap HSE06 has the charge −1 when bare, and 0 with the passivant.", "HSE06": -4.29, "HISS": -4.36, "r²SCAN": -4.11}, {"member": "25%: a dangling bond on N, backed by three Al, with Al₀.₂₅Ga₀.₇₅N", "note": "At mid-gap HSE06 has the charge −1 when bare, and 0 with the passivant. ", "HSE06": -4.55, "HISS": -4.65, "r²SCAN": -4.38}], "agreement": {"margin": 0.05, "all methods": {"on_each_member's_sign": {"agree": 2, "disagree": 0}, "on_each_pair's_order": {"agree": 1, "disagree": 0}}, "HISS against HSE06": {"on_each_member's_sign": {"agree": 2, "disagree": 0}, "on_each_pair's_order": {"agree": 1, "disagree": 0}, "mean_difference": -0.085, "mean_absolute_difference_as_percent_of_the_mean_size": 1.9, "mean_absolute_difference_in_changes_between_members_as_percent_of_their_mean_size": 11.5}, "r²SCAN against HSE06": {"on_each_member's_sign": {"agree": 2, "disagree": 0}, "on_each_pair's_order": {"agree": 1, "disagree": 0}, "mean_difference": 0.175, "mean_absolute_difference_as_percent_of_the_mean_size": 4.0, "mean_absolute_difference_in_changes_between_members_as_percent_of_their_mean_size": 3.8}}}]}